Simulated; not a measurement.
{"material": "P6₃/mmc Er(0001) on P-3m1 Ni₂In₃(01-11)", "family": "joints between two conductors", "design": {"substrate": "Ni2In3", "film": "Er", "fit": 1}, "method": "One abrupt interface between two stoichiometric slabs in vacuum, at 0 K, with the film strained to the substrate. Indices are on the axes of each space group's standard setting. Each crystal was relaxed beforehand in r²SCAN+rVV10 in VASP. The learned potential PET-MAD ranked its faces and endings, and with D3 chose the arrangement, and but for magnetic metals and some other magnets set the film's thinning and inner displacements and each slab's far face, which DFT holds as they are. r²SCAN+rVV10 in our DFT code (PAW, 480 eV, dipole correction) relaxed up to 6 Å on each side of the interface, and the same atoms of each slab alone, for up to three pairs of endings. The values are those of the pair with the highest work of separation less the cost of its two cuts, which is the potential's less what the bare slabs gain in DFT.", "check_against_measurements": {"summary": "The works were compared with published values for 30 pairs. The 6 pairs of solid elements, whose values rest on estimated surface energies, were 0.27 J/m² off (root mean square), but the 24 of a metal on a carbide, nitride or boride, mostly measured as liquid drops and then raised by 28% (the median by which the solid metals' calculated surface energies exceed their liquids' measured surface tensions), were 1.3 J/m² too high on average, and their differences hardly beat predicting none (1.15 against 1.26 J/m²). The work functions of 41 faces, nearly all of elements, were 0.31 eV off, and 0.11 eV too low on average. Works between other compounds, and the distance, are unchecked. About a fifth of the library was added after this comparison: most of its magnets, ordered alloys and semimetals, every crystal of over 24 atoms, and those with Pr, Nd or a noble gas.", "properties": {"work of separation": {"bar": "missed, with an error in a change of 1.18 J/m², against a bar of 0.45 and 1.44 for predicting no change", "least_change_taken_as_resolved": "1.45 J/m²"}, "contact potential": {"bar": "missed, with an error in a change of 0.41 eV, against a bar of 0.30 and 0.82 for predicting no change", "least_change_taken_as_resolved": "0.45 eV"}}}, "known_limit": "Where our DFT code holds a lanthanide's 4f shell in the core, it uses pslibrary's PAW files with an added f projector. That projector was set by agreement with VASP, so a repeat in VASP isn't wholly independent.", "warnings": ["The 4f electrons of Er are held in the core, as for a trivalent atom, by pslibrary's PAW files with an added f projector that was set by agreement with VASP.", "Nothing tests how far the two crystals would react in time, or whether this interface could be grown. Other faces, endings or oxygen contents can give very different values."], "substrate": {"formula": "Ni2In3", "space_group": "P-3m1", "lattice_lengths_A": [4.377, 4.377, 5.264], "face": "(01-11)", "cells_in_the_ending": 1, "outer_planes_before_relaxing": "In, Ni at 0.4 Å, In at 1.0 Å, Ni at 1.6 Å", "on_the_relaxed_bare_face": "each element's outermost atom lies at a depth of 0.0 Å for In and 0.4 Å for Ni", "bare_work_function_eV": 4.29}, "film": {"formula": "Er", "space_group": "P6_3/mmc", "lattice_lengths_A": [3.568, 3.568, 5.516], "face": "(0001)", "cells_in_the_ending": 1, "outer_planes_before_relaxing": "Er, Er at 2.8 Å", "note": "The lattice lengths are the unstrained crystal's, and the bare levels the strained film's.", "bare_work_function_eV": 3.4}, "fit": "13 cells of Er(0001) on 5 of Ni₂In₃(01-11), with [2-750] along [5-1-4-3], in 142.0 Å² and 165 atoms; the film is strained by +0.8% and −1.8% in the plane and +0.5% along its normal", "values": {"work_of_separation_J_per_m2": 2.73, "shortest_distance_across_A": 2.62, "contact_potential_eV": -0.89}, "standard_errors": {}, "definitions": {"work_of_separation_J_per_m2": "The energy to part the interface into two relaxed slabs, with the film still strained.", "shortest_distance_across_A": "The shortest distance between an atom of the substrate and one of the film.", "contact_potential_eV": "The film's work function less the substrate's, on the bare faces that join."}, "search": ["the learned potential PET-MAD, with D3's dispersion, relaxed 32 placings, and has a work of separation of 2.62 J/m² for this one", "Ni₂In₃ ends, before relaxing and in one cell of its face, in In, Ni at 0.4 Å, In at 1.0 Å, Ni at 1.6 Å", "Er ends, before relaxing and in one cell of its face, in Er, Er at 2.8 Å", "the potential has no spin, and was given Y in place of Er"], "other_endings": [], "bonding": "shortest distance across 2.62 Å (Er–Ni, the film's atom first); contacts within 1.17 times their covalent radii and 0.7 Å of both atoms' shortest: Er–Ni 11.3 per nm² at 2.62–3.46 Å, Er–In 21.1 per nm² at 2.86–3.65 Å", "structure": {"cell_A": [[-10.943, -6.487, 0.0], [10.943, -6.487, 0.0], [0.0, 0.0, 38.4]], "symbols": "In Ni In Ni In In Ni In Ni In In Ni In Ni In In Ni In Ni In In Ni In Ni In In Ni In Ni In In Ni In Ni In In Ni In Ni In In Ni In Ni In In Ni In Ni In In Ni In Ni In In Ni In Ni In In Ni In Ni In In Ni In Ni In In Ni In Ni In In Ni In Ni In In Ni In Ni In In Ni In Ni In In Ni In Ni In In Ni In Ni In Er Er Er Er Er Er Er Er Er Er Er Er Er Er Er Er Er Er Er Er Er Er Er Er Er Er Er Er Er Er Er Er Er Er Er Er Er Er Er Er Er Er Er Er Er Er Er Er Er Er Er Er Er Er Er Er Er Er Er Er Er Er Er Er Er", "substrate_atoms": 100, "positions_from_the_learned_potential_A": [[-2.19, -3.52, 6.97], [-4.37, -5.02, 7.45], [-2.19, -6.46, 7.6], [8.76, -7.66, 8.4], [-4.38, -2.79, 8.79], [-4.38, -5.58, 9.96], [6.57, -7.19, 10.32], [-2.19, -2.07, 10.88], [-4.37, -3.41, 11.5], [-2.19, -5.04, 11.85], [6.54, -7.79, 13.02], [-2.18, -2.93, 13.34], [-4.38, -4.32, 13.92], [-2.18, -5.66, 14.49], [8.75, -7.26, 14.92], [-2.18, -3.53, 15.96], [-4.39, -5.18, 16.35], [-6.54, -6.35, 17.31], [-2.18, -1.3, 17.63], [-4.29, -3.04, 17.81], [2.19, -3.52, 6.97], [0.0, -5.02, 7.45], [2.19, -6.46, 7.6], [-8.75, -7.66, 8.4], [0.0, -2.79, 8.79], [-0.0, -5.58, 9.96], [0.0, -0.7, 10.32], [2.19, -2.07, 10.88], [0.0, -3.41, 11.5], [2.19, -5.04, 11.85], [0.02, -1.3, 13.01], [2.2, -2.92, 13.38], [0.01, -4.3, 13.96], [2.21, -5.66, 14.57], [-8.73, -7.24, 14.99], [2.2, -3.5, 16.01], [0.01, -5.16, 16.5], [-2.23, -6.42, 17.05], [-8.73, -7.79, 17.69], [-0.03, -2.8, 17.72], [4.38, -10.01, 6.97], [2.19, -11.51, 7.45], [-6.56, -6.46, 7.6], [4.38, -7.66, 8.4], [2.19, -9.28, 8.79], [-8.75, -5.58, 9.96], [2.19, -7.19, 10.32], [4.38, -8.56, 10.88], [2.19, -9.9, 11.5], [-6.57, -5.04, 11.85], [2.22, -7.78, 13.01], [4.38, -9.41, 13.38], [2.21, -10.8, 13.96], [-6.56, -5.68, 14.58], [4.34, -7.27, 15.02], [4.43, -10.01, 16.04], [2.22, -11.62, 16.49], [-0.01, -12.77, 17.15], [4.39, -7.85, 17.79], [2.17, -9.23, 17.63], [-4.37, -10.01, 6.97], [4.38, -5.02, 7.45], [6.57, -6.46, 7.6], [-4.37, -7.66, 8.4], [4.38, -2.79, 8.79], [4.38, -5.58, 9.96], [-6.56, -7.19, 10.32], [-4.38, -8.56, 10.88], [4.38, -3.41, 11.5], [6.57, -5.04, 11.85], [-6.58, -7.78, 12.99], [-4.38, -9.42, 13.37], [4.39, -4.31, 13.95], [6.56, -5.68, 14.56], [-4.42, -7.31, 14.93], [-4.35, -10.05, 16.06], [4.4, -5.13, 16.45], [2.22, -6.22, 17.38], [-4.36, -7.82, 17.67], [4.41, -2.88, 17.81], [0.0, -10.01, 6.97], [-2.19, -11.51, 7.45], [0.0, -12.95, 7.6], [0.0, -7.66, 8.4], [-2.19, -9.28, 8.79], [8.75, -5.58, 9.96], [-2.19, -7.19, 10.32], [0.0, -8.56, 10.88], [-2.19, -9.9, 11.5], [0.0, -11.53, 11.85], [-2.19, -7.79, 13.01], [0.01, -9.41, 13.34], [-2.2, -10.8, 13.94], [0.0, -12.15, 14.51], [0.04, -7.21, 14.9], [-0.01, -9.99, 15.92], [8.71, -5.19, 16.43], [6.53, -6.5, 17.18], [0.03, -7.78, 17.52], [-2.1, -9.38, 17.76], [-3.39, -8.98, 31.43], [-4.77, -7.45, 28.65], [-3.39, -8.96, 25.75], [-4.78, -7.39, 22.96], [-3.72, -8.93, 20.17], [-0.03, -9.98, 31.43], [-1.4, -8.45, 28.65], [-0.02, -9.96, 25.75], [-1.37, -8.45, 22.77], [0.06, -9.96, 19.84], [-0.87, -6.48, 31.43], [-2.24, -4.95, 28.65], [-0.86, -6.47, 25.75], [-2.27, -5.01, 22.77], [-0.71, -6.41, 19.75], [3.34, -10.97, 31.43], [1.97, -9.44, 28.65], [3.34, -10.96, 25.75], [1.98, -9.49, 22.85], [3.46, -10.91, 19.79], [2.5, -7.48, 31.43], [1.12, -5.95, 28.65], [2.5, -7.46, 25.75], [1.1, -5.91, 22.83], [2.49, -7.56, 20.19], [1.66, -3.99, 31.43], [0.28, -2.46, 28.65], [1.66, -3.97, 25.75], [0.3, -2.5, 22.81], [1.88, -3.88, 19.76], [-4.24, -5.48, 31.43], [-5.61, -3.95, 28.65], [-4.23, -5.47, 25.75], [-5.58, -3.97, 22.77], [-4.22, -5.62, 19.63], [5.86, -8.48, 31.43], [4.49, -6.95, 28.65], [5.87, -8.46, 25.75], [4.43, -6.91, 22.99], [5.86, -8.19, 20.27], [5.02, -4.99, 31.43], [3.65, -3.46, 28.65], [5.03, -4.97, 25.75], [3.68, -3.45, 22.82], [4.87, -5.22, 19.7], [-6.76, -7.98, 31.43], [-8.14, -6.45, 28.65], [-6.76, -7.96, 25.75], [-8.18, -6.39, 22.93], [-6.84, -7.73, 20.23], [-1.71, -2.99, 31.43], [7.86, -7.95, 28.65], [-1.71, -2.97, 25.75], [7.93, -7.9, 22.94], [-1.93, -2.96, 20.06], [8.39, -5.98, 31.43], [7.02, -4.45, 28.65], [8.4, -5.97, 25.75], [6.98, -4.55, 22.76], [8.52, -5.83, 19.61], [0.81, -0.49, 31.43], [-0.56, -11.94, 28.65], [-10.12, -6.97, 25.75], [-0.59, -11.93, 22.79], [0.81, -0.61, 20.0]], "relaxed_positions_A": [[-2.19, -3.52, 6.97], [-4.37, -5.02, 7.45], [-2.19, -6.46, 7.6], [8.76, -7.66, 8.4], [-4.38, -2.79, 8.79], [-4.38, -5.58, 9.96], [6.57, -7.19, 10.32], [-2.19, -2.07, 10.88], [-4.37, -3.41, 11.5], [-2.19, -5.04, 11.85], [6.54, -7.77, 13.03], [-2.2, -2.91, 13.34], [-4.4, -4.3, 13.92], [-2.2, -5.62, 14.49], [8.77, -7.22, 14.95], [-2.23, -3.49, 15.98], [-4.41, -5.14, 16.36], [-6.52, -6.35, 17.26], [-2.22, -1.28, 17.64], [-4.36, -3.04, 17.85], [2.19, -3.52, 6.97], [0.0, -5.02, 7.45], [2.19, -6.46, 7.6], [-8.75, -7.66, 8.4], [0.0, -2.79, 8.79], [-0.0, -5.58, 9.96], [0.0, -0.7, 10.32], [2.19, -2.07, 10.88], [0.0, -3.41, 11.5], [2.19, -5.04, 11.85], [0.01, -1.28, 13.01], [2.2, -2.91, 13.36], [0.01, -4.25, 13.98], [2.2, -5.63, 14.58], [-8.76, -7.2, 14.98], [2.23, -3.46, 16.0], [0.0, -5.09, 16.5], [-2.23, -6.32, 17.06], [-8.72, -7.69, 17.68], [-0.01, -2.67, 17.62], [4.38, -10.01, 6.97], [2.19, -11.51, 7.45], [-6.56, -6.46, 7.6], [4.38, -7.66, 8.4], [2.19, -9.28, 8.79], [-8.75, -5.58, 9.96], [2.19, -7.19, 10.32], [4.38, -8.56, 10.88], [2.19, -9.9, 11.5], [-6.57, -5.04, 11.85], [2.22, -7.77, 13.0], [4.37, -9.4, 13.37], [2.2, -10.79, 13.96], [-6.58, -5.65, 14.59], [4.34, -7.24, 15.03], [4.42, -9.97, 16.01], [2.23, -11.57, 16.53], [-0.02, -12.67, 17.23], [4.38, -7.75, 17.9], [2.14, -9.15, 17.55], [-4.37, -10.01, 6.97], [4.38, -5.02, 7.45], [6.57, -6.46, 7.6], [-4.37, -7.66, 8.4], [4.38, -2.79, 8.79], [4.38, -5.58, 9.96], [-6.56, -7.19, 10.32], [-4.38, -8.56, 10.88], [4.38, -3.41, 11.5], [6.57, -5.04, 11.85], [-6.58, -7.77, 13.01], [-4.39, -9.42, 13.37], [4.38, -4.3, 13.96], [6.56, -5.64, 14.58], [-4.4, -7.28, 14.95], [-4.35, -10.0, 16.09], [4.39, -5.1, 16.49], [2.2, -6.19, 17.34], [-4.33, -7.77, 17.7], [4.4, -2.84, 17.83], [0.0, -10.01, 6.97], [-2.19, -11.51, 7.45], [0.0, -12.95, 7.6], [0.0, -7.66, 8.4], [-2.19, -9.28, 8.79], [8.75, -5.58, 9.96], [-2.19, -7.19, 10.32], [0.0, -8.56, 10.88], [-2.19, -9.9, 11.5], [0.0, -11.53, 11.85], [-2.21, -7.78, 13.0], [0.0, -9.4, 13.33], [-2.21, -10.78, 13.95], [0.0, -12.12, 14.54], [0.01, -7.16, 14.85], [-0.04, -9.95, 15.9], [8.7, -5.11, 16.5], [6.53, -6.46, 17.18], [0.03, -7.67, 17.42], [-2.07, -9.25, 17.79], [-3.38, -9.06, 31.11], [-4.76, -7.53, 28.33], [-3.38, -9.05, 25.43], [-4.73, -7.48, 22.8], [-3.87, -9.04, 20.08], [-0.01, -10.06, 31.11], [-1.39, -8.53, 28.33], [-0.01, -10.05, 25.43], [-1.36, -8.59, 22.58], [0.17, -10.15, 19.66], [-0.86, -6.57, 31.11], [-2.23, -5.04, 28.33], [-0.85, -6.55, 25.43], [-2.22, -5.12, 22.59], [-0.69, -6.61, 19.71], [3.35, -11.06, 31.11], [1.98, -9.53, 28.33], [3.36, -11.04, 25.43], [2.03, -9.56, 22.65], [3.69, -10.72, 19.54], [2.51, -7.57, 31.11], [1.14, -6.04, 28.33], [2.52, -7.55, 25.43], [1.15, -6.0, 22.65], [2.58, -7.58, 20.1], [1.67, -4.07, 31.11], [0.3, -2.54, 28.33], [1.67, -4.06, 25.43], [0.37, -2.6, 22.66], [1.86, -3.9, 19.61], [-4.22, -5.57, 31.11], [-5.6, -4.04, 28.33], [-4.22, -5.55, 25.43], [-5.53, -4.05, 22.6], [-4.18, -5.7, 19.62], [5.88, -8.56, 31.11], [4.5, -7.04, 28.33], [5.88, -8.55, 25.43], [4.48, -7.0, 22.85], [5.95, -8.12, 20.26], [5.04, -5.07, 31.11], [3.66, -3.54, 28.33], [5.04, -5.06, 25.43], [3.75, -3.51, 22.59], [4.86, -5.24, 19.61], [-6.75, -8.07, 31.11], [-8.12, -6.54, 28.33], [-6.74, -8.05, 25.43], [-8.16, -6.45, 22.78], [-6.86, -7.6, 20.15], [-1.7, -3.08, 31.11], [7.87, -8.03, 28.33], [-1.69, -3.06, 25.43], [8.0, -8.01, 22.79], [-1.91, -3.04, 19.9], [8.4, -6.07, 31.11], [7.03, -4.54, 28.33], [8.41, -6.05, 25.43], [6.99, -4.7, 22.58], [8.55, -5.88, 19.57], [0.83, -0.58, 31.11], [-0.55, -12.02, 28.33], [-10.11, -7.05, 25.43], [-0.57, -12.03, 22.63], [0.81, -0.7, 19.96]], "largest_force_eV_per_A": 0.045}, "run_times": ["structure search with the learned potential PET-MAD and D3 (165 atoms): 246 s on 16 vCPUs (AMD EPYC).", "r²SCAN+rVV10 relaxation of a slab in our DFT code, 3 runs (65 to 165 atoms): 50 to 1,382 s each on 16 vCPUs (AMD EPYC).", "r²SCAN+rVV10 single point of a slab in our DFT code (165 atoms): 764 s on 60 vCPUs (Intel Xeon).", "r²SCAN+rVV10 single point of a slab in our DFT code, 2 runs (65 to 100 atoms): 53 to 100 s each on 16 vCPUs (AMD EPYC)."]}